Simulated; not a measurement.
{"formula": "CaSnB12", "space_group": "Fm-3m", "property": "spin–orbit splittings at the band edges", "method": {"name": "r²SCAN with spin–orbit coupling", "program": "dft", "known_error": "In our tests on 11 semiconductors with no atom heavier than tellurium, r²SCAN's split-off energies were typically 5% under the measured ones (in Carrier and Wei, arXiv:cond-mat/0403409), while its gaps are usually too narrow, and its spin splittings have had only one test against measurement (Sakano et al., arXiv:1205.3005)."}, "notes": ["The bands, and so the gap, were made self-consistent with spin–orbit coupling, with no atom moved.", "The crystal has an inversion, which with time reversal keeps every level twofold, so no band's spins are split."], "caution": "The crystal's structure or ground state is in some doubt; see the notes after the results.", "structure": {"cell": {"a": 8.333}, "sites": [["Ca", "4a", 0, 0, 0], ["Sn", "4b", 0.5, 0.5, 0.5], ["B", "48g", 0.1011, 0.25, 0.25]], "relaxed_in": "r²SCAN", "starting_structure": "a calculated one from the Alexandria database"}, "values": {"r²SCAN_gap_without_the_coupling_eV": 0.49, "r²SCAN_gap_with_the_coupling_eV": 0.49, "valence_top_at": "X", "conduction_bottom_at": "X", "valence_spin_splitting_meV": 0, "valence_spin_splitting_coefficient_α_eV_Å": 0, "conduction_spin_splitting_meV": 0, "conduction_spin_splitting_coefficient_α_eV_Å": 0}, "ground_state": {"method": "r²SCAN", "program": "dft", "energy_above_hull_meV_per_atom": 104, "magnetic_order": "none"}, "notes_on_the_results": {"notes": ["Without the coupling, neither edge is a threefold level that lies clear of the other bands, so no split-off energy is given.", "The remaining notes are on the crystal's structure and ground state.", "In r²SCAN, a gap as narrow as this crystal's is often half the real one, or less."]}, "run_times": {"this_property": ["r²SCAN+SOC single point with band energies (14 atoms, 5×5×5 k-mesh, with a search for the band edges over many further k-points): 6 s on 16 vCPUs (AMD EPYC)."]}}